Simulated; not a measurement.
{"material": "amorphous SiO₂/largely crystalline HfO₂ with an oxide layer of 75% Ce and 25% Tc", "family": "dipole layers between amorphous silica and largely crystalline hafnia", "design": {"dopant": "Ce", "codopant": "Tc", "share": 25}, "added_cations_1e14_per_cm2": {"Ce": 5.44, "Tc": 1.81}, "method": "Learned potentials made this structure. NEP89 quenched the two films, and PET-MAD relaxed them, and then, with every mass set to 25 u, melted the middle of the stack at 5000 K, held it at 3200 K for 4.5 ps, cooled it to 1400 K in 9 ps and then to 100 K, and relaxed it. r²SCAN at 500 eV (PAW, Γ point, dipole correction) then relaxed it for up to 12 steps, towards 0.12 eV/Å. Atoms tagged 0 stayed where the potentials put them, and those tagged 2 moved as one body. The undoped stacks' and crystalline oxides' values were calculated beforehand in the DFT code, with the same PAW files. A threshold shift is the vacuum step of a blank, which is the same stack with a layer of HfO₂, less this stack's. In trials with Tc alone, no chain of bonds joined the silica to the hafnia in 8 of 11 cells. The shift of such a cell is that of two separate faces with the oxide between them, and not of a bonded gate stack.", "check_against_measurements": "This method missed its check: for six elements, differences between mean shifts were 0.32 V off, where 0.25 was allowed and predicting no change gives 0.44. That supports a large change's direction, and not its size. The other quantities are unchecked. No measured shift was compared for Ce. No measured shift was compared for Tc.", "limits": "There is no silicon channel, gate metal or fixed charge, and the layer was put at the interface by hand. The potentials have no explicit long-range electrostatics. PET-MAD's energies favour large dipoles more than r²SCAN's do, so it probably exaggerates differences between layers. The slab's free faces can set its gap. The melt's height is fixed by an assumed volume for each oxide, which the added thickness mostly repeats.", "note": "This is one small glass. Its step scatters from glass to glass by 0.6 to 1.2 V, depending on the layer, so only the mean of many is a prediction. A state's shares are as the DFT code divides it among the atoms, and another division would give other shares.", "zero_of_the_shifts": "The blank only adds HfO₂ to HfO₂, which should shift nothing, yet its vacuum step lies 0.26 ± 0.05 V from that of the stack with no layer, for an unknown cause. So the zero of these shifts is unsure by about that much, and those from the blank were mostly more negative than the measured ones.", "threshold_shift_of_all_cells_V": {"mean": -0.52, "standard_error": 0.061, "cells": 114, "mean_from_the_stack_with_no_layer": -0.253}, "r2SCAN": {"vacuum_step_hafnia_less_silica_eV": -1.599, "slab_gap_eV": 1.634, "highest_filled_state_shares": {"Si": 0.0, "O": 0.95, "Hf": 0.05, "Ce": 0.0, "Tc": 0.0}, "lowest_empty_state_shares": {"Si": 0.0, "O": 0.29, "Hf": 0.01, "Ce": 0.38, "Tc": 0.32}, "threshold_shift_V": -0.318, "largest_force_left_eV_per_angstrom": 0.102, "dopants": {"Ce": {"effective_coordination_number": 4.99, "oxygen_bond_angstrom": 2.237, "share_of_its_oxygens_on_Si": 0.32, "share_of_its_oxygens_on_Hf": 0.36}, "Tc": {"effective_coordination_number": 4.23, "oxygen_bond_angstrom": 1.742, "share_of_its_oxygens_on_Si": 0.0, "share_of_its_oxygens_on_Hf": 0.44}}, "Si_O_Si_bridges": 45, "oxygens_on_one_Si": 6, "O_O_bonds": 0}, "structure_from_the_learned_potentials": {"cell_angstrom": [10.5, 10.5, 30.0], "elements": "Si Si O O Si O Si O O O O O Si O O O Si O O O O Si O O Si O O O O O Si O O O O O O Si O O Si O O O Si O O O O O O Si O Si O O O Si O Si Si O Si Si Si Si Si O Si O Si O O O O Hf O Hf O O Hf O O Hf Hf Hf O Hf Hf O Hf O O O O O O O O Hf Hf O O O Hf Hf O Hf O O O O O Hf O O Hf Hf O O O Hf O O O O O Hf O O O Hf Hf O O O O Hf Hf Hf O O O O Ce O O O Tc O Ce O O Ce Ce O O O O O O O O O Tc O O Ce O Ce O", "tags": "111011001010100101001111001110011000111011100111001000000111101000000110222122221111121121111222212122212212221121122211112111211122212211212121111111111111111111111111111", "positions_angstrom": [[10.249, 7.84, 11.335], [7.848, 4.468, 12.764], [9.623, 7.736, 9.857], [8.092, 8.083, 7.707], [0.188, 2.656, 9.125], [7.364, 5.433, 13.92], [3.524, 4.917, 7.732], [3.116, 3.634, 6.788], [3.576, 0.496, 10.768], [4.098, 6.416, 5.241], [5.1, 3.381, 11.081], [0.769, 2.7, 5.811], [3.4, 0.665, 12.369], [2.774, 8.664, 6.211], [2.64, 6.227, 7.374], [7.563, 1.438, 9.722], [5.498, 5.743, 5.873], [0.149, 3.947, 10.179], [1.29, 6.825, 5.285], [4.812, 10.078, 5.805], [0.942, 5.875, 15.154], [4.414, 4.766, 10.565], [1.466, 4.119, 12.55], [5.754, 9.938, 9.883], [6.309, 0.128, 5.999], [5.06, 5.32, 7.379], [3.806, 5.501, 11.865], [7.068, 9.753, 15.838], [3.373, 4.558, 9.317], [6.863, 2.955, 7.442], [2.055, 2.389, 6.768], [5.024, 1.775, 8.977], [0.492, 6.361, 11.53], [10.346, 6.828, 7.626], [1.585, 2.335, 8.326], [8.13, 5.674, 8.72], [1.786, 1.001, 12.318], [6.927, 0.249, 10.677], [6.168, 0.983, 11.885], [6.619, 6.899, 5.817], [0.367, 0.498, 11.537], [0.085, 1.304, 10.103], [7.13, 7.354, 10.747], [3.594, 10.123, 8.24], [2.75, 7.057, 5.98], [9.537, 2.489, 15.405], [5.601, 5.575, 9.828], [8.015, 9.733, 11.221], [6.418, 1.572, 5.24], [9.166, 7.465, 5.385], [1.34, 0.027, 17.542], [3.431, 10.082, 6.633], [10.021, 4.987, 5.874], [7.791, 7.989, 6.099], [2.642, 0.963, 6.27], [6.151, 4.342, 5.266], [6.517, 0.387, 7.584], [0.271, 4.724, 11.638], [0.471, 9.333, 11.409], [4.444, 0.307, 9.433], [5.651, 2.456, 12.27], [9.66, 3.036, 7.795], [7.137, 5.873, 10.089], [9.029, 7.041, 8.546], [10.364, 6.546, 6.015], [6.956, 3.012, 5.809], [6.589, 1.735, 8.469], [8.534, 3.008, 5.412], [9.867, 3.431, 6.22], [9.896, 1.126, 12.666], [7.618, 8.318, 11.969], [7.341, 9.453, 5.546], [5.884, 7.407, 24.754], [8.276, 9.156, 22.747], [3.076, 0.406, 24.702], [5.428, 7.587, 19.088], [5.555, 2.156, 22.943], [9.693, 0.402, 23.232], [5.884, 0.407, 24.754], [3.027, 9.157, 22.745], [8.037, 9.022, 20.601], [3.824, 0.437, 20.825], [2.797, 8.764, 15.838], [0.025, 3.684, 19.459], [3.03, 5.729, 20.541], [7.028, 9.156, 24.332], [4.265, 7.474, 21.049], [2.862, 2.353, 20.629], [4.442, 7.406, 23.228], [0.437, 7.375, 17.301], [2.863, 9.022, 20.657], [9.117, 0.082, 17.364], [3.935, 9.009, 18.918], [5.555, 5.656, 22.942], [3.026, 2.157, 22.745], [0.634, 0.403, 24.758], [3.026, 5.659, 22.745], [1.994, 0.863, 15.022], [8.324, 3.907, 24.706], [6.304, 5.782, 15.634], [1.78, 5.653, 24.332], [5.884, 3.907, 24.756], [0.305, 9.155, 22.945], [1.722, 7.305, 21.066], [7.029, 5.655, 24.333], [1.779, 2.154, 24.332], [6.41, 9.601, 19.481], [7.029, 2.155, 24.333], [0.634, 3.904, 24.76], [3.075, 3.906, 24.701], [1.766, 4.11, 20.472], [4.395, 0.418, 16.796], [8.276, 2.157, 22.748], [5.485, 3.809, 18.945], [7.034, 4.293, 19.944], [3.076, 7.406, 24.704], [9.692, 7.404, 23.233], [4.443, 3.907, 23.228], [1.919, 6.265, 18.875], [9.536, 3.956, 21.144], [6.144, 7.384, 17.264], [0.34, 7.422, 19.56], [0.304, 5.654, 22.946], [6.369, 1.839, 18.419], [4.574, 5.694, 19.129], [2.488, 3.483, 14.981], [0.304, 2.154, 22.948], [4.906, 0.437, 18.69], [4.249, 3.893, 21.034], [9.442, 7.433, 21.154], [0.636, 7.404, 24.757], [1.781, 9.153, 24.332], [9.692, 3.904, 23.233], [0.124, 9.319, 15.344], [8.325, 7.406, 24.707], [8.325, 0.405, 24.705], [0.827, 4.374, 17.46], [10.222, 0.39, 19.105], [4.444, 0.408, 23.23], [8.28, 5.576, 20.669], [5.554, 9.157, 22.942], [7.007, 7.181, 20.308], [8.276, 5.658, 22.748], [4.896, 7.0, 14.81], [7.938, 1.728, 16.756], [9.517, 4.253, 12.694], [9.413, 2.291, 18.568], [1.095, 1.776, 19.822], [1.373, 5.903, 16.832], [9.709, 5.64, 19.229], [4.376, 2.496, 15.703], [1.111, 9.394, 19.764], [9.255, 0.16, 20.854], [5.262, 9.115, 14.774], [3.168, 5.291, 13.908], [9.201, 8.703, 18.974], [3.846, 9.946, 13.303], [6.96, 3.111, 12.943], [8.197, 6.567, 16.024], [5.902, 4.276, 17.039], [6.586, 8.572, 13.154], [7.703, 4.881, 11.205], [3.058, 5.926, 16.587], [3.912, 2.334, 18.881], [1.584, 9.958, 15.941], [9.084, 7.795, 12.469], [6.249, 1.905, 15.366], [8.421, 8.403, 16.731], [4.231, 2.0, 13.052], [0.442, 2.544, 13.972], [4.904, 4.386, 14.611]]}, "structure_after_r2SCAN": {"cell_angstrom": [10.5, 10.5, 30.0], "elements": "Si Si O O Si O Si O O O O O Si O O O Si O O O O Si O O Si O O O O O Si O O O O O O Si O O Si O O O Si O O O O O O Si O Si O O O Si O Si Si O Si Si Si Si Si O Si O Si O O O O Hf O Hf O O Hf O O Hf Hf Hf O Hf Hf O Hf O O O O O O O O Hf Hf O O O Hf Hf O Hf O O O O O Hf O O Hf Hf O O O Hf O O O O O Hf O O O Hf Hf O O O O Hf Hf Hf O O O O Ce O O O Tc O Ce O O Ce Ce O O O O O O O O O Tc O O Ce O Ce O", "tags": "111011001010100101001111001110011000111011100111001000000111101000000110222122221111121121111222212122212212221121122211112111211122212211212121111111111111111111111111111", "positions_angstrom": [[10.238, 7.806, 11.326], [7.788, 4.381, 12.625], [9.575, 7.732, 9.87], [8.092, 8.083, 7.707], [0.17, 2.628, 9.089], [7.189, 5.429, 13.652], [3.524, 4.917, 7.732], [3.116, 3.634, 6.788], [3.51, 0.439, 10.691], [4.098, 6.416, 5.241], [5.065, 3.428, 11.133], [0.769, 2.7, 5.811], [3.303, 0.621, 12.269], [2.774, 8.664, 6.211], [2.64, 6.227, 7.374], [7.548, 1.383, 9.73], [5.498, 5.743, 5.873], [0.099, 3.92, 10.125], [1.29, 6.825, 5.285], [4.812, 10.078, 5.805], [0.635, 5.595, 14.816], [4.394, 4.77, 10.518], [1.403, 4.024, 12.44], [5.736, 9.893, 9.866], [6.309, 0.128, 5.999], [5.06, 5.32, 7.379], [3.683, 5.576, 11.713], [6.777, 9.617, 15.853], [3.361, 4.512, 9.29], [6.863, 2.955, 7.442], [2.055, 2.389, 6.768], [5.033, 1.77, 9.0], [0.467, 6.316, 11.498], [10.346, 6.828, 7.626], [1.585, 2.335, 8.326], [8.13, 5.674, 8.72], [1.704, 0.985, 12.208], [6.886, 0.206, 10.688], [6.066, 0.954, 11.846], [6.619, 6.899, 5.817], [0.311, 0.452, 11.448], [0.032, 1.256, 10.026], [7.134, 7.235, 10.869], [3.594, 10.123, 8.24], [2.75, 7.057, 5.98], [9.231, 2.371, 15.194], [5.578, 5.592, 9.803], [7.917, 9.667, 11.302], [6.418, 1.572, 5.24], [9.166, 7.465, 5.385], [1.139, -0.464, 17.18], [3.431, 10.082, 6.633], [10.021, 4.987, 5.874], [7.791, 7.989, 6.099], [2.642, 0.963, 6.27], [6.151, 4.342, 5.266], [6.517, 0.387, 7.584], [0.212, 4.68, 11.573], [0.465, 9.291, 11.365], [4.45, 0.291, 9.414], [5.582, 2.427, 12.284], [9.66, 3.036, 7.795], [7.126, 5.824, 10.067], [9.029, 7.041, 8.546], [10.364, 6.546, 6.015], [6.956, 3.012, 5.809], [6.589, 1.735, 8.469], [8.534, 3.008, 5.412], [9.867, 3.431, 6.22], [9.804, 1.041, 12.566], [7.607, 8.238, 12.058], [7.341, 9.453, 5.546], [5.52, 7.033, 24.284], [7.912, 8.782, 22.277], [2.713, 0.032, 24.232], [5.078, 7.239, 18.62], [5.191, 1.782, 22.473], [9.329, 0.028, 22.762], [5.52, 0.033, 24.284], [2.663, 8.783, 22.275], [7.688, 8.661, 20.146], [3.492, 0.072, 20.366], [2.537, 8.401, 15.319], [-0.322, 3.305, 18.993], [2.7, 5.356, 20.091], [6.664, 8.782, 23.862], [3.928, 7.109, 20.589], [2.517, 1.988, 20.157], [4.078, 7.032, 22.758], [0.131, 7.063, 16.901], [2.522, 8.649, 20.203], [9.058, -0.249, 16.831], [3.588, 8.65, 18.474], [5.191, 5.282, 22.472], [2.662, 1.783, 22.275], [0.271, 0.029, 24.288], [2.662, 5.285, 22.275], [1.746, 0.628, 14.784], [7.961, 3.533, 24.236], [6.001, 5.55, 15.322], [1.416, 5.279, 23.862], [5.52, 3.533, 24.286], [-0.059, 8.781, 22.474], [1.384, 6.921, 20.596], [6.665, 5.281, 23.863], [1.416, 1.78, 23.862], [6.052, 9.264, 19.094], [6.665, 1.781, 23.863], [0.27, 3.53, 24.29], [2.711, 3.532, 24.23], [1.438, 3.746, 19.979], [4.093, 0.0, 16.397], [7.912, 1.783, 22.278], [5.154, 3.445, 18.565], [6.687, 3.904, 19.577], [2.712, 7.032, 24.234], [9.328, 7.03, 22.763], [4.079, 3.533, 22.758], [1.592, 5.92, 18.419], [9.207, 3.598, 20.677], [5.686, 7.184, 16.743], [-0.018, 7.069, 19.112], [-0.06, 5.28, 22.476], [6.01, 1.514, 17.959], [4.238, 5.349, 18.687], [2.292, 3.242, 14.823], [-0.06, 1.78, 22.477], [4.592, 0.078, 18.3], [3.911, 3.523, 20.565], [9.091, 7.071, 20.684], [0.272, 7.03, 24.287], [1.417, 8.779, 23.861], [9.328, 3.53, 22.763], [-0.094, 9.027, 14.869], [7.961, 7.032, 24.237], [7.961, 0.031, 24.235], [0.556, 3.984, 17.047], [9.92, 0.018, 18.677], [4.08, 0.034, 22.759], [7.95, 5.215, 20.202], [5.19, 8.783, 22.472], [6.694, 6.812, 19.763], [7.912, 5.284, 22.277], [4.594, 6.747, 14.415], [7.655, 1.318, 16.342], [9.459, 4.23, 12.629], [9.022, 1.894, 18.202], [0.775, 1.412, 19.34], [1.098, 5.557, 16.49], [9.38, 5.27, 18.771], [4.118, 2.262, 15.435], [0.752, 9.025, 19.384], [8.908, -0.218, 20.405], [5.008, 8.927, 14.737], [3.0, 5.224, 13.679], [8.856, 8.379, 18.502], [3.745, 9.902, 13.207], [6.97, 3.004, 12.9], [7.897, 6.218, 15.966], [5.575, 3.997, 16.683], [6.66, 8.425, 13.33], [7.67, 4.686, 11.045], [2.79, 5.615, 16.216], [3.569, 1.969, 18.419], [1.358, 9.622, 15.535], [9.113, 7.77, 12.498], [5.933, 1.556, 14.959], [8.323, 8.129, 16.222], [4.091, 1.953, 12.926], [0.292, 2.464, 13.902], [4.725, 4.165, 14.262]]}, "run_times": ["melt and quench of 2 cells with the learned potential PET-MAD, 64 runs (171 atoms): 2,659 to 7,281 s each on 4 vCPUs (AMD EPYC, Intel Xeon).", "r²SCAN relaxation, 127 runs (171 atoms): 703 to 15,956 s each on 16 vCPUs (AMD EPYC, Intel Xeon).", "HSE06 single point, 4 runs (171 atoms): 905 to 3,491 s each on 16 vCPUs (AMD EPYC, Intel Xeon).", "r²SCAN relaxation, with no result as it passed its time limit: 21,604 s on 16 vCPUs (AMD EPYC)."]}